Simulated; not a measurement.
{"formula": "Ta3V2W", "space_group": "Cmmm", "property": "orbital make-up of the electronic states", "method": {"name": "r²SCAN, with Löwdin's projections of the states", "program": "our DFT code", "known_error": "In our tests on 61 crystals, our DFT code and VASP agreed within 0.05 eV on a centre and 1 point on a share nine times in ten, but another choice of orbitals often changes a share by 10 to 60% of itself, and typically moves a centre by 0.1 eV, or by 0.3 for an early metal's d and 0.7 for a metal's p."}, "notes": ["Our DFT code projects the states on free atoms' orbitals, made orthogonal by Löwdin's method, and our own script averages over energy, so counts and shares are approximate.", "A shell's centre is the mean energy of the middle 80% of its filled states, over all its element's atoms, and its marks are the means around their 10% and 90% points. Its count includes its share of the bonds, so a formally empty shell has one too.", "Energies are from the Fermi level, and states are counted down to −17 eV. A shell may have gaps between its marks, so its centre is a mean and needn't be a level. Weight in a distant band can pull a mark far out, and the centre too.", "Densities of states are of both spins, and are converged to about 5%, except beside narrow peaks and in dips. Those at the Fermi level are averaged over about 0.1 eV, so beside a steep edge they take in its tail.", "The rest of the states lies in shells that aren't named, such as most elements' outer s, or in no orbital, as between the atoms. Most metals' empty p shells aren't projected on, so their neighbours' counts and shares take in part of that weight.", "These states are calculated without spin–orbit coupling, which would split Ta 5d and W 5d.", "The remaining notes are on the crystal's structure and ground state.", "A non-collinear magnetic order, of which none was calculated, may be lower.", "r²SCAN can give a metal moments that are too large, or that the real one lacks, and can choose the wrong order.", "r²SCAN's large moments on V made several metals' volumes over 5% too large in our tests."], "values": {"filled_shells": {"Ta 5d": {"electrons_per_atom": 4.1, "centre_eV": -2.02, "lower_mark_eV": -4.0, "upper_mark_eV": -0.5}, "V 3d": {"electrons_per_atom": 3.9, "centre_eV": -1.45, "lower_mark_eV": -3.3, "upper_mark_eV": -0.3}, "W 5d": {"electrons_per_atom": 5.1, "centre_eV": -2.11, "lower_mark_eV": -4.0, "upper_mark_eV": -0.5}}, "states_at_the_fermi_level_per_eV_per_atom": 0.87, "mean_states_per_eV_per_atom_in_ranges_from_the_fermi_level": {"−1.5 to 0 eV": 1.34, "−0.3 to 0 eV": 1.11, "0 to 0.3 eV": 0.81, "0 to 1.5 eV": 0.62}, "shares_at_the_fermi_level_percent": {"V 3d": 38, "Ta 5d": 36, "W 5d": 11, "the rest": 16}, "states_at_the_fermi_level_per_eV_per_atom_of_its_element": {"Ta 5d": 0.62, "V 3d": 0.98, "W 5d": 0.55}}, "structure": {"cell": {"a": 4.515, "b": 13.612, "c": 6.388}, "sites": [["Ta", "4k", 0, 0, 0.2501], ["Ta", "8n", 0, 0.3325, 0.2493], ["V", "2b", 0.5, 0, 0], ["V", "2c", 0.5, 0, 0.5], ["V", "4i", 0, 0.1671, 0], ["W", "4j", 0, 0.1645, 0.5]], "relaxed_in": "r²SCAN", "starting_structure": "a calculated one from the Alexandria database"}, "ground_state": {"method": "r²SCAN", "program": "our DFT code", "energy_above_hull_meV_per_atom": 88, "magnetic_order": "antiferromagnetic"}, "notes_on_the_results": {"notes": ["Within 1.5 eV of the Fermi level the density of states, per eV and atom and averaged over about 0.1 eV, is highest (1.53) at the lower end of that range. Within 1.5 eV of the Fermi level it is lowest (0.31) at +1.00 eV."]}, "run_times": {"this_property": ["Our DFT code, r²SCAN single point with density of states (24 atoms, 192 k-points, 1,350-point k-mesh for the density of states, spin-polarised): 12 min on 16 vCPUs (AMD EPYC)."]}}